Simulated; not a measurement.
{"formula": "Ni6CuZn2", "space_group": "C2/m", "property": "plasma frequency and Fermi velocity", "method": {"name": "r²SCAN", "program": "The DFT code and BoltzTraP2 26.3.1", "known_error": "In our tests on 28 metals, its plasma frequencies missed the measured ones by 13% in the median and were mostly too high, most of all in the magnets Fe and FeSn, at 1.7 and 2.6 times the measured."}, "notes": ["BoltzTraP2 interpolated the bands from 1566 irreducible k-points. The sums over the Fermi surface are at 300 K, without spin–orbit coupling. The plasma frequency is Drude's, unscreened. All electrons are taken to have one mean free path λ, which isn't calculated. Correlations that make electrons heavier are left out.", "These are the figures of the magnetic order that is given, and can change much with that order.", "The remaining notes are on the crystal's structure and ground state.", "r²SCAN can give a metal moments that are too large, or that the real one lacks, and can choose the wrong order."], "caution": "The crystal's structure or ground state is in some doubt; see the notes after the results.", "values": {"plasma_frequency_eV": 4.47, "rms_fermi_velocity_1e5_m_per_s": 3.47, "resistivity_times_mean_free_path_1e-16_ohm_m2": 11.3, "lowest_plasma_frequency_eV": 4.09, "highest_plasma_frequency_eV": 4.92, "resistivity_times_mean_free_path_along_best_axis_1e-16_ohm_m2": 9.69, "resistivity_times_mean_free_path_along_worst_axis_1e-16_ohm_m2": 12.7, "spin_polarisation_of_current_percent": 60}, "structure": {"cell": {"a": 7.813, "b": 3.564, "c": 7.468, "beta": 107.31}, "sites": [["Ni", "4i", 0.0029, 0, 0.3389], ["Ni", "4i", 0.3352, 0, 0.1141], ["Ni", "4i", 0.3378, 0, 0.4466], ["Cu", "2a", 0, 0, 0], ["Zn", "4i", 0.3301, 0, 0.777]], "relaxed_in": "r²SCAN", "starting_structure": "a calculated one from the Alexandria database"}, "ground_state": {"method": "r²SCAN", "program": "dft", "energy_above_hull_meV_per_atom": 28, "magnetic_order": "ferromagnetic", "kind_of_order_is_decided_in_this_method": false}, "notes_on_the_results": {"notes": ["The plasma frequency is 4.92 eV at 5° from [10−1], 4.34 at 2° from [101] and 4.09 along b, with a root mean square of 4.47.", "The resistivity times λ is 9.69 × 10⁻¹⁶ Ω m² at 7° from c, 12.0 along b and 12.7 at 7° from the normal to the bc plane, with a harmonic mean of 11.3.", "The mean plasma frequency is 3.99 eV for the majority spin and 2.01 eV for the minority spin, which add in squares. In these sums the two spins have 0.16 and 0.53 states per eV and atom, with root-mean-square velocities of 6.42 and 1.79 × 10⁵ m/s. With one relaxation time, the current's spin polarisation is 60%, in favour of the majority spin.", "The remaining notes are on the crystal's structure and ground state.", "The magnetic order is undecided, since the lowest states are too close to rank with confidence."]}, "run_times": {"this_property": ["r²SCAN single point with band energies, 9 runs (9 atoms, 1,152 k-points, spin-polarised): from 27 s to 53 s (both of those: bands at 392 k-points) on 16 vCPUs (AMD EPYC), summing to 6.1 min.", "BoltzTraP2, band interpolation and Boltzmann transport, 3 runs (9 atoms, 15 bands): from 20 s (209 irreducible k-points) to 32 s (1,566 irreducible k-points) on 4 vCPUs (Intel Xeon), summing to 82 s.", "Together these used 1.7 vCPU-hours."]}}